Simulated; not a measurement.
{"title": "Diffusion of Si through ε-TaN, by Ta vacancies", "series": ["Guests in ε-TaN, on the Ta site", "Si in conducting nitrides, on a metal's site"], "method": "Plane-wave PAW DFT in our DFT code, in a neutral periodic cell of the ideal crystal, of fixed size, at 0 K, with no zero-point energy or spin–orbit coupling. The learned potentials PET-MAD-S 1.6 and PET-OMat-S 1.0 proposed starting structures, and give none of the values. r²SCAN relaxed them with quicker settings: a 2×2×2 k-mesh, a smearing of 0.2 eV, coarser grids, larger cores for a host's late metals, and plane waves that fade out around 390 eV. r²SCAN's energies are single points at those structures, on a 5×4×4 mesh (interpolated from a coarser one) with that cutoff at 510 eV and a search for lower electronic and magnetic states, and are extrapolated from a smearing of 0.1 eV to none. PBEsol, RPBE and optB86b-vdW gave single points on the coarse mesh, with spin only where r²SCAN has moments and with those structures stretched to each one's own lattice, and take r²SCAN's correction for the mesh. HSE06 did likewise at r²SCAN's lattice, for r²SCAN's lowest form and highest saddle alone, though a hybrid on so coarse a mesh is unreliable in a conductor. Tantalum has 13 valence electrons.", "search": "As the barrier was high, each potential led a search of its own. In the one that is kept, the potential found 52 forms and tried 312 paths between them. Over both, r²SCAN made 56 relaxations, screened the saddles that could matter by single points, and made 43 climbing-image elastic bands, from bent starts. No saddle's vibrations were calculated. The search allows one vacancy, within 6.1 Å of the guest, and at most one host atom on a wrong site, so it leaves out clusters of vacancies. This is diffusion through the perfect lattice, while in a real film grain boundaries are often much faster.", "definitions": "The migration barrier is the highest saddle of the lowest path found on which the guest can travel without end, over the defect's lowest form. The pair has to travel as a whole, so the vacancy must also get round the guest, or leave it and come back. A binding energy is positive where the two attract. The activation energies are the highest saddle over the lone guest on its site, with and without the cost of making the vacancy, and hold at low temperature while few guests are paired. But where a vacancy costs less than the binding energy, most guests on these sites are paired in equilibrium, so the one with equilibrium vacancies counts from the pair, and equals the migration barrier. Clusters aren't allowed for. A guest that prefers another sort of site has to pay that difference too. A removed host atom goes to a reservoir at either of two limits. Each is where the host meets that pure element (body-centred cubic Ta; N₂ gas) or, if that comes first, where the other element's vacancies cost nothing. Each method has its own limits, which are named as in r²SCAN. These are outer bounds, which ignore antisites, the host's other compounds and any that the guest would form. A relaxation volume is by how much the defect would swell the crystal at a fixed shape (which the bulk modulus also assumes), and directions are on the conventional cell's three axes.", "known_errors": "Against measurements, the main method's activation energies with equilibrium vacancies, taken at a pure element's chemical potential or midway between the two and not at these records' narrower limits, were 51% off on average (2.25 eV, and at worst 101% too high, for Mo in MoSi₂) for 10 cases in TiC, ZrC, NbC, NiAl, MoSi₂, TiSi₂, CoSi₂ and TiN, and 9 were too high. That misses our mark for the values. The other functionals erred alike. The cell's size and the search's limits explain a part. The rest, which wasn't tested, is probably that real samples are off stoichiometry, and diffuse by clusters of defects or along boundaries. So diffusion in a real film may be many decades faster. The barrier wasn't checked apart from the other terms. In tests, a final mesh 1.6 times as dense moved 9 barriers by 0.01 eV on average (0.4% of their size, and 0.03 eV at most), and 21 vacancies' formation energies by 0.03 eV on average (1.4% of their size, and 0.13 eV at most). Cells of twice the size moved 14 barriers by 0.09 eV on average (3.0% of their size, and 0.39 eV at most), and 12 vacancies' formation energies by 0.07 eV on average (2.3% of their size, and 0.29 eV at most). VASP in our DFT code's place moved 7 barriers by 0.01 eV on average (0.3% of their size, and 0.02 eV at most), and 4 vacancies' formation energies by 0.01 eV on average (0.3% of their size, and 0.02 eV at most). The search can miss a lower path or form. Of 53 routes that a test searched again, twice as hard and with other potentials, 4 ended with a saddle or a resting form over 0.1 eV lower, and 2 with one that much higher, by up to 23% of the barrier. Binding energies are less sure in proportion. The denser mesh moved 7 of them by 0.03 eV on average (9% of their size, and 0.06 eV at most), and the larger cells moved 10 by 0.04 eV (10%, and 0.14 eV at most).", "host": {"name": "ε-TaN", "structure": "the hexagonal ε phase", "space_group": "P-62m (189)", "r²SCAN lattice constants, Å": [5.201, 5.201, 2.909], "r²SCAN bulk modulus, GPa": 324, "supercell": "270 sites, at least 14.55 Å from their images", "formation energy, eV per atom": {"r²SCAN": -1.35, "PBEsol": -1.34, "RPBE": -0.98, "optB86b-vdW": -1.34}, "r²SCAN mean Bader charges, e": {"Ta": 1.72, "N": -1.72}, "r²SCAN chemical potentials, in eV from the pure elements'": {"Ta-rich": {"Ta": 0.0, "N": -2.7}, "N-rich": {"Ta": -2.7, "N": 0.0}}}, "values": {"migration barrier, eV": {"r²SCAN": 3.96, "PBEsol": 3.81, "RPBE": 3.74, "optB86b-vdW": 3.81, "HSE06": 4.05}, "vacancy's formation energy, eV": {"against pure Ta": {"r²SCAN": 2.78, "PBEsol": 2.95, "RPBE": 2.15, "optB86b-vdW": 2.82}, "Ta-rich": {"r²SCAN": 2.78, "PBEsol": 2.95, "RPBE": 2.15, "optB86b-vdW": 2.82}, "N-rich": {"r²SCAN": 0.08, "PBEsol": 0.26, "RPBE": 0.19, "optB86b-vdW": 0.14}}, "activation energy with equilibrium vacancies, eV": {"Ta-rich": {"r²SCAN": 6.76, "PBEsol": 6.79, "RPBE": 5.92, "optB86b-vdW": 6.66}, "N-rich": {"r²SCAN": 4.06, "PBEsol": 4.11, "RPBE": 3.96, "optB86b-vdW": 3.97}}, "binding energy of the lowest pair, eV": {"r²SCAN": -0.02, "PBEsol": -0.04, "RPBE": -0.04, "optB86b-vdW": -0.03}, "activation energy at a fixed concentration of vacancies, eV": {"r²SCAN": 3.98, "PBEsol": 3.85, "RPBE": 3.77, "optB86b-vdW": 3.84}, "the path's highest hop that moves the guest": {"in which": "the guest moves 3.75 Å", "its top over the lowest pair, eV": {"r²SCAN": 2.4, "PBEsol": 2.02, "RPBE": 2.16, "optB86b-vdW": 2.09}}, "directions": "That barrier is for travel along [0 0 1] or any equivalent. A vacancy that goes further than 6.1 Å from the guest wasn't tried, and might open more directions at that barrier.", "migration barrier in all three dimensions (an upper bound), eV": {"r²SCAN": 5.09, "PBEsol": 5.19, "RPBE": 4.64, "optB86b-vdW": 5.09}, "agreement": "r²SCAN, PBEsol, RPBE and optB86b-vdW put the migration barrier from 3.74 to 3.96 eV, a spread of 6% of r²SCAN's value."}, "rates": {"about": "Each is log₁₀ of a rate in s⁻¹, as ν exp(−E/kT) with that functional's energy. ν is 3.1 THz, the frequency in a sine-shaped well of the limiting hop's r²SCAN height, length and mass. That leaves out the entropy and the number of equivalent hops, which can add two or more decades, and an error of 0.1 eV is 0.75 decades at 400 °C.", "one pair's passages over the highest saddle": {"100 °C": {"r²SCAN": -40.9, "PBEsol": -38.9, "RPBE": -38.0, "optB86b-vdW": -38.9}, "400 °C": {"r²SCAN": -17.1, "PBEsol": -16.0, "RPBE": -15.5, "optB86b-vdW": -16.0}, "800 °C": {"r²SCAN": -6.1, "PBEsol": -5.4, "RPBE": -5.1, "optB86b-vdW": -5.4}}}, "the lowest form, in r²SCAN": {"form": "The guest is on a site of Ta, 0.43 Å from its centre. Empty site: Ta (3.1 Å from the guest).", "guest's nearest atoms' distances, Å": {"N": [1.79, 1.85, 1.86]}, "guest's Bader charge, e": 1.98, "guest's Bader volume, Å³": 8.0, "guest's moment, μB": 0.0, "relaxation volume, Å³": -6.4, "atoms around the guest (x y z from it, Å)": "N -0.93 -1.43 0.53; N 1.80 0.06 0.44; N -0.87 1.58 0.44; Ta -0.02 0.05 -2.55; Ta -2.49 -1.44 -1.03; Ta 2.52 -1.49 -1.03; N 1.62 -2.64 0.47; Ta -2.57 1.54 -1.03; N -3.15 0.07 0.42; Ta 2.59 1.55 -1.03; Ta 0.02 3.03 -1.03; N 2.03 0.05 -2.48; N -1.05 -1.69 -2.53; N 1.59 2.79 0.42; N -1.01 1.82 -2.51; Ta 0.02 -2.92 1.78; Ta 0.01 0.06 3.43; Ta -2.57 -1.40 1.88"}, "the highest saddle, in r²SCAN": {"on a hop in which": "an atom of Ta moves 3.34 Å", "that atom's nearest atoms' distances, Å": {"N": [1.92, 2.09, 2.18, 2.23]}, "guest's nearest atoms' distances, Å": {"N": [1.82, 1.87, 1.89]}, "guest's Bader charge, e": 1.67, "guest's Bader volume, Å³": 8.4, "guest's moment, μB": 0.0, "relaxation volume, Å³": -4.4, "atoms around the guest (x y z from it, Å)": "N -0.84 -1.53 -0.53; N 1.77 0.04 -0.62; N -0.77 1.62 -0.60; Ta 0.09 0.07 2.46; Ta 0.99 0.91 -2.36; Ta -2.51 -1.43 0.92; Ta 0.09 -2.93 0.92; N -0.93 -1.70 2.39; Ta -2.50 1.55 0.91; N -3.05 0.07 -0.54; Ta 2.66 -1.42 0.88; N -0.93 1.84 2.38; N 2.12 0.08 2.34; N 1.66 -2.67 -0.55; Ta 2.67 1.59 0.81; Ta 0.09 3.09 0.93; N 1.60 2.83 -0.54"}, "path": {"about": "Energies here are r²SCAN's with the quicker settings, over form A, which is the lowest with the final ones. These hops can be repeated without end, and each round advances the guest by 2.91 Å along [0 0 1] on average.", "forms": {"A": {"energy, eV": 0.0, "form": "The guest is on a site of Ta, 0.43 Å from its centre. Empty site: Ta (3.1 Å from the guest)."}, "B": {"energy, eV": 0.44, "form": "The guest is on a site of Ta, 0.42 Å from its centre. Empty site: Ta (3.3 Å from the guest)."}, "C": {"energy, eV": 0.08, "form": "The guest is on a site of Ta, 0.44 Å from its centre. Empty site: Ta (3.5 Å from the guest)."}}, "hops": [{"from": "A", "to": "B", "in which": "an atom of Ta moves 3.34 Å", "top, eV": 4.03}, {"from": "B", "to": "B", "in which": "the guest moves 3.75 Å", "top, eV": 2.42}, {"from": "B", "to": "A", "in which": "an atom of Ta moves 3.34 Å", "top, eV": 4.03}, {"from": "A", "to": "C", "in which": "an atom of Ta moves 2.7 Å", "top, eV": 3.62}, {"from": "C", "to": "A", "in which": "the guest moves 0.86 Å", "top, eV": 0.35}]}, "run_times": ["r²SCAN relaxation of the perfect supercell, in our DFT code (270 atoms): 568 s on 16 vCPUs (AMD EPYC).", "r²SCAN single points at the full cutoff, on the fine mesh with a search for lower electronic states, and on the coarse mesh, in our DFT code, 3 runs (269 to 270 atoms): 63 to 91 s each on one H200.", "single points in PBEsol, RPBE, optB86b-vdW, in our DFT code, 3 runs (269 to 270 atoms): 1,193 to 1,600 s each on 8 vCPUs (AMD EPYC, Intel Xeon).", "relaxations of a reference crystal or molecule in each functional, in our DFT code, 8 runs (1 to 8 atoms): 5 to 84 s each on 8 vCPUs (AMD EPYC, Intel Xeon).", "a search for forms and paths with the learned potential PET-OMat-S 1.0, which only proposes structures (269 atoms): 6,906 s on 8 vCPUs (AMD EPYC).", "a stretch of the search for the lowest path, which is many r²SCAN relaxations and elastic bands, in our DFT code, 13 runs (269 atoms): 2,859 to 12,873 s each on 16 vCPUs (AMD EPYC, Intel Xeon).", "a stretch of the search for the lowest path, which is many r²SCAN relaxations and elastic bands, in our DFT code, 2 runs (269 atoms): 155 to 2,303 s each on one H100.", "a search for forms and paths with the learned potential PET-MAD-S 1.6, which only proposes structures (269 atoms): 11,824 s on 16 vCPUs (AMD EPYC).", "r²SCAN single points at the full cutoff, on the fine mesh with a search for lower electronic states, and on the coarse mesh, in our DFT code, 6 runs (269 atoms): 73 to 101 s each on one H100.", "single points in PBEsol, RPBE, optB86b-vdW, in our DFT code (269 atoms): 99 s on one H100.", "single points in HSE06, in our DFT code (269 atoms): 232 s on one H100.", "a search for single sites' forms with the learned potential PET-OMat-S 1.0, which only proposes structures, 2 runs (269 to 270 atoms): 841 to 2,452 s each on 4 vCPUs (AMD EPYC, Intel Xeon).", "r²SCAN relaxations of one site, in our DFT code, 2 runs (269 to 270 atoms): 1,884 to 1,953 s each on 8 vCPUs (AMD EPYC)."]}